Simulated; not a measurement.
{"formula": "YNiAl", "space_group": "P-62m", "property": "surface energy and work function", "of": {"face": "(1 0 -1 0)", "termination": "Y, with Ni at 0.52 Å beneath it as cut"}, "method": {"name": "r²SCAN on a slab", "program": "dft", "known_error": "In our r²SCAN tests, work functions were 0.2 eV too low on average and up to 0.7 (37 faces of 16 crystals), and five elements' mean surface energies within 21% of measurement; compounds' are untested."}, "notes": ["The slab has no spin, so any moment that Ni would take up at the face is left out.", "The surface stress is rough: in our test on one face of a metal, it went from 0.8 to 1.9 N/m with the mesh and the thickness.", "The cut breaks 15.0 Y–Al (3.10 Å), 15.0 Y–Ni (2.84 Å), 15.0 Y–Y (3.65 Å) and 7.5 Ni–Al (2.75 Å) bonds per nm², for the two new faces together.", "The slab is bare and stoichiometric. A learned potential (PET-OMat) chose its cut and starting positions, from which r²SCAN relaxed it. A reconstruction may have been missed, and no other thickness was tried.", "The remaining notes are on the crystal's structure and ground state.", "A real form can lie above another if it is made at high pressure or temperature. DFT can also misrank two forms, as r²SCAN puts rutile above anatase, and hcp Co above bcc."], "caution": "The crystal's structure or ground state is in some doubt; see the notes after the results.", "structure": {"cell": {"a": 7.017, "c": 3.811}, "sites": [["Y", "3f", 0.418, 0, 0], ["Ni", "1a", 0, 0, 0], ["Ni", "2d", "1/3", "2/3", 0.5], ["Al", "3g", 0.766, 0, 0.5]], "relaxed_in": "r²SCAN", "starting_structure": "a calculated one from the Materials Project", "slab": {"atoms": 27, "thickness_A": 18.2, "surface_cell": {"a": 3.81, "b": 7.02, "gamma": 90.0}}}, "values": {"surface_energy_J_per_m2": 1.64, "work_function_eV": 3.02, "tensile_surface_stress_averaged_over_directions_N_per_m": 0.6, "outer_atoms_move_out_from_slab_middle_A": {"Y": -0.17}}, "ground_state": {"method": "r²SCAN", "program": "dft", "energy_above_hull_meV_per_atom": 8, "magnetic_order": "none"}, "notes_on_the_results": {"notes": ["The remaining notes are on the crystal's structure and ground state.", "The crystal lies 8 meV per atom above another structure of this formula, one built by analogy with a form of YNiGa, in space group Pnma."]}, "run_times": {"this_property": ["The learned potential PET-OMat, first guess at the structure, which DFT may not use (9 atoms): 9 s on 4 vCPUs (Intel Xeon).", "The learned potential PET-OMat, screening and relaxations of candidate slabs, 3 runs (at most 112 atoms): from 22 s (1 face) to 2.9 min (10 faces) on 16 vCPUs (Intel Xeon), summing to 3.9 min.", "r²SCAN relaxation in a fixed cell, 3 runs (cell with vacuum, 5 steps): from 48 s (27 atoms, 36 k-points) to 84 s (45 atoms, 25 k-points) on 16 vCPUs (AMD EPYC), summing to 3.4 min.", "r²SCAN single point, 3 runs (cell with vacuum): from 30 s (27 atoms, 64 k-points) to 80 s (45 atoms, 49 k-points) on 16 vCPUs (AMD EPYC), summing to 3.1 min.", "r²SCAN single point, 3 runs (9 atoms): from 35 s (1,152 k-points) to 1.9 min (1,320 k-points) on 4 vCPUs (AMD EPYC), summing to 4.3 min.", "Together these used 3.1 vCPU-hours.", "These runs were for 3 cuts of its faces together."]}}